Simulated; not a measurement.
{"series": "Ir(MeCp)(cod)* + O* → Ir(cyclo[CCH2CH2CHCHCH2CH2CH])(MeCp)* + OH* (MeCp is methylcyclopentadienyl, C6H7) (cod is 1,5-cyclooctadiene, C8H12), on the clean faces of conductors", "what_changes": "the face", "about": "These values are gathered from the members' own records, and the series may have further members that aren't given here. A pair of members is compared in the methods that have both. The methods disagree on it if two put it in opposite orders, each by more than any stated margin, and it's otherwise too close to tell if one is within that margin. Signs are counted likewise. A percentage is null where the mean size is within the margin. Agreement between methods doesn't show that they're right.", "quantities": [{"quantity": "the reaction's energy, in eV", "methods_and_checks": ["Plane-wave PAW DFT. rev-vdW-DF2 made the structures and vibrations, from starts that learned potentials proposed, and r²SCAN+rVV10, optB88-vdW and RPBE are single points on those structures. optB88-vdW is close kin to rev-vdW-DF2, so their agreement shows little, and RPBE has no dispersion, so it binds large fragments too weakly. A star marks what is adsorbed. Each fragment is alone in its cell on a clean face, where a film that grows is crowded and rough. Energies are electronic, with no zero-point energy unless they say so. Against 9 binding energies of H, O and small molecules on Ru, Rh and Ir, derived from measurements, the mean absolute error was 0.33 eV (29% of the mean size) in rev-vdW-DF2, 0.49 (43%) in r²SCAN+rVV10, 0.33 (29%) in optB88-vdW and 0.29 (25%) in RPBE. In rev-vdW-DF2, all of them were too strong. RPBE's error is mostly that of NH₃ and two alkanes, which it binds too weakly or not at all. In rev-vdW-DF2, 7 differences between them of over 0.2 eV (0.61 on average) were 25% off, and 100% had the right sign. So rev-vdW-DF2 missed our pass mark (0.2 eV and 25%, with differences under 50% off and 85% right in sign). Trends between faces are barely tested. No measured case had a halogen, a precursor or a large ligand, or was on Mo or a compound. In all 26 whole reactions that were checked against tabulated enthalpies (of metal halides, carbonyls and RuO₄), all four methods put the way from the gaseous precursor to the film too far uphill, by a mean 1.6 to 1.9 eV a molecule (47% to 57% of the mean size). Their spread doesn't show this error, and how it's shared among the steps is unknown."], "members": [{"member": "Ir(100)", "note": "Ir(MeCp)(cod)* is taken as it lands from the gas, with no full bond from its Ir to the slab. A form with one may be much lower, and may be the one in which it lands on another face. Ir(cyclo[CCH2CH2CHCHCH2CH2CH])(MeCp)* has a ring that lies on the slab, and holds its Ir by only one carbon, so it's well on the way to splitting.", "rev-vdW-DF2": -3.48, "r²SCAN+rVV10": -3.88, "optB88-vdW": -3.28, "RPBE": -2.07}, {"member": "Ir(111)", "note": "Ir(MeCp)(cod)* is taken as it lands from the gas, with no full bond from its Ir to the slab. A form with one may be much lower, and may be the one in which it lands on another face. Ir(cyclo[CCH2CH2CHCHCH2CH2CH])(MeCp)* has a ring that lies on the slab, and holds its Ir by only one carbon, so it's well on the way to splitting.", "rev-vdW-DF2": -2.38, "r²SCAN+rVV10": -2.71, "optB88-vdW": -2.23, "RPBE": -0.98}, {"member": "Ir(211)", "note": "Ir(MeCp)(cod)* has a ring that lies on the slab, and holds its Ir by only one carbon, so it's well on the way to splitting. Ir(cyclo[CCH2CH2CHCHCH2CH2CH])(MeCp)* has a ring that lies on the slab, and holds its Ir by only one carbon, so it's well on the way to splitting.", "rev-vdW-DF2": -1.15, "r²SCAN+rVV10": -1.37, "optB88-vdW": -1.05, "RPBE": -1.16}], "agreement": {"margin": 0.05, "all methods but RPBE": {"on_each_member's_sign": {"agree": 3, "disagree": 0}, "on_each_pair's_order": {"agree": 3, "disagree": 0}}, "all methods": {"on_each_member's_sign": {"agree": 3, "disagree": 0}, "on_each_pair's_order": {"agree": 2, "disagree": 1}}, "r²SCAN+rVV10 against rev-vdW-DF2": {"on_each_member's_sign": {"agree": 3, "disagree": 0}, "on_each_pair's_order": {"agree": 3, "disagree": 0}, "mean_difference": -0.317, "mean_absolute_difference_as_percent_of_the_mean_size": 13.6, "mean_absolute_difference_in_changes_between_members_as_percent_of_their_mean_size": 7.7}, "optB88-vdW against rev-vdW-DF2": {"on_each_member's_sign": {"agree": 3, "disagree": 0}, "on_each_pair's_order": {"agree": 3, "disagree": 0}, "mean_difference": 0.15, "mean_absolute_difference_as_percent_of_the_mean_size": 6.4, "mean_absolute_difference_in_changes_between_members_as_percent_of_their_mean_size": 4.3}, "RPBE against rev-vdW-DF2": {"on_each_member's_sign": {"agree": 3, "disagree": 0}, "on_each_pair's_order": {"agree": 2, "disagree": 1}, "mean_difference": 0.933, "mean_absolute_difference_as_percent_of_the_mean_size": 40.2, "mean_absolute_difference_in_changes_between_members_as_percent_of_their_mean_size": 60.9}}}, {"quantity": "the barrier, as the rise from the reactants to the highest of them, the top and the products, in eV", "methods_and_checks": ["Plane-wave PAW DFT. rev-vdW-DF2 made the structures and vibrations, from starts that learned potentials proposed, and r²SCAN+rVV10, optB88-vdW and RPBE are single points on those structures. optB88-vdW is close kin to rev-vdW-DF2, so their agreement shows little, and RPBE has no dispersion, so it binds large fragments too weakly. A star marks what is adsorbed. Each fragment is alone in its cell on a clean face, where a film that grows is crowded and rough. Energies are electronic, with no zero-point energy unless they say so. Against 15 barriers of small molecules on Ru, Rh, Ir and NiAl, derived from measurements (three are those of functionals that match molecular beams, one of them RPBE), the mean absolute error was 0.41 eV (46% of the mean size) in rev-vdW-DF2, 0.50 (55%) in r²SCAN+rVV10, 0.35 (39%) in optB88-vdW and 0.16 (18%) in RPBE. On average rev-vdW-DF2 put the 7 from the gas 0.56 eV (77%) too low, the 5 splittings on the surface 0.29 eV (31%) too low and the 3 recombinations 0.28 eV (22%) too high. In rev-vdW-DF2, 29 differences between them of over 0.2 eV (0.87 on average) were 58% off, and 86% had the right sign. So rev-vdW-DF2 missed our pass mark (0.2 eV and 25%, with differences under 50% off and 85% right in sign). RPBE met it. Trends between faces are barely tested. No measured case had a halogen, a precursor or a large ligand, or was on Mo or a silicide. In all 26 whole reactions that were checked against tabulated enthalpies (of metal halides, carbonyls and RuO₄), all four methods put the way from the gaseous precursor to the film too far uphill, by a mean 1.6 to 1.9 eV a molecule (47% to 57% of the mean size). Their spread doesn't show this error, and how it's shared among the steps is unknown."], "members": [{"member": "Ir(100)", "note": "Ir(MeCp)(cod)* is taken as it lands from the gas, with no full bond from its Ir to the slab. A form with one may be much lower, and may be the one in which it lands on another face. Ir(cyclo[CCH2CH2CHCHCH2CH2CH])(MeCp)* has a ring that lies on the slab, and holds its Ir by only one carbon, so it's well on the way to splitting. ", "rev-vdW-DF2": 0.68, "r²SCAN+rVV10": 0.68, "optB88-vdW": 0.64, "RPBE": 0.96}, {"member": "Ir(111)", "note": "Ir(MeCp)(cod)* is taken as it lands from the gas, with no full bond from its Ir to the slab. A form with one may be much lower, and may be the one in which it lands on another face. Ir(cyclo[CCH2CH2CHCHCH2CH2CH])(MeCp)* has a ring that lies on the slab, and holds its Ir by only one carbon, so it's well on the way to splitting. ", "r²SCAN+rVV10": 1.12, "optB88-vdW": 1.07, "RPBE": 1.4}, {"member": "Ir(211)", "note": "Ir(MeCp)(cod)* has a ring that lies on the slab, and holds its Ir by only one carbon, so it's well on the way to splitting. Ir(cyclo[CCH2CH2CHCHCH2CH2CH])(MeCp)* has a ring that lies on the slab, and holds its Ir by only one carbon, so it's well on the way to splitting.", "r²SCAN+rVV10": 1.52, "optB88-vdW": 1.76, "RPBE": 2.26}]}]}